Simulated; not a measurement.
{"formula": "Zr(IO3)4", "space_group": "P4/n", "property": "refractive index and optical absorption", "method": {"name": "r²SCAN+rVV10 by independent particles, moved to HSE06's gap, without excitons, local fields, phonons or spin–orbit coupling", "program": "dft", "known_error": "In our tests on 54 crystals with direct gaps over 1.2 eV, it missed the refractive index measured below the gap by 3% on average, while Abbe numbers were about a quarter too high, and absorption near the edge was often only half the measured."}, "notes": ["If p, d or f levels of I form a band edge, spin–orbit coupling mixes them, which can brighten a weak or forbidden transition, though not one that parity forbids, and can shrink the spread between polarisations.", "The remaining notes are on the crystal's structure and ground state.", "The gap in r²SCAN+rVV10 is typically 20 to 30% too narrow, by our tests."], "structure": {"origin_choice": 2, "cell": {"a": 8.375, "c": 7.362}, "sites": [["Zr", "2c", 0.25, 0.25, 0.0582], ["I", "8g", 0.0016, 0.0319, 0.7276], ["O", "8g", -0.0006, 0.6506, 0.4481], ["O", "8g", 0.0428, 0.1765, 0.2211], ["O", "8g", 0.045, 0.34, 0.9037]], "relaxed_in": "r²SCAN+rVV10", "starting_structure": "a measured one from the Crystallography Open Database"}, "values": {"refractive_index_at_long_wavelengths": 2.05, "electronic_permittivity": 4.19, "refractive_index_at_589_nm": 2.1, "refractive_index_at_589_nm_by_polarisation": {"across c": 2.05, "along c": 2.19}, "birefringence_at_long_wavelengths": 0.122, "birefringence_at_589_nm": 0.135, "abbe_number": 27, "onset_of_direct_absorption_at_1_per_μm_eV": 4.97, "onset_above_band_gap_eV": 0.21, "onset_of_direct_absorption_at_10_per_μm_eV": 5.21, "direct_absorption_at_589_nm_per_μm": 0, "efficiency_of_an_ideal_solar_cell_0.5_μm_thick_by_direct_absorption_percent": 0.0}, "ground_state": {"method": "r²SCAN+rVV10", "program": "dft", "energy_above_hull_meV_per_atom": 0, "magnetic_order": "none"}, "notes_on_the_results": {"notes": ["Every transition is moved up by 1.02 eV, which makes the least direct gap 4.76 eV, as in HSE06. That is also its band gap. The calculated cell is nearly 2 copies of a smaller one, whose bands it folds together, so the least direct gap here may be an indirect gap of that smaller cell.", "The transition across r²SCAN+rVV10's least direct gap, at Z in this cell's folded zone, is forbidden or nearly so: its Kane energy 2|p|²/m is under 0.01 eV. The first transition at that point whose mean Kane energy is 1 eV or more lies 0.65 eV higher.", "Some polarisation reaches 1 per μm at 4.88 eV, and at 4.98 eV all of them do, a spread of 0.10 eV. By axis, it is first reached at 4.88 eV across c and 4.98 eV along c.", "Up to 12 eV, the mean ε₂, smoothed by 0.1 eV, has peaks of 6.6 at 6.5 eV and 5.5 at 8.1 eV.", "The onsets share the error of HSE06's gap. In our tests on crystals other than halides to which it gave 4 to 6 eV, HSE06 missed 14 measured band gaps by 0.4 eV on average, nearly always too narrow, and 28 edges of absorption by as much, either way."]}, "run_times": {"this_property": ["HSE06 single point with band energies (34 atoms, 3×3×3 k-mesh, bands at 6 k-points): 55 s on 16 vCPUs (AMD EPYC).", "r²SCAN+rVV10 single point with independent-particle optics (34 atoms, 36 k-points, 270 bands, k·p interpolation between the k-points): 43 s on 16 vCPUs (AMD EPYC).", "r²SCAN+rVV10 single point with independent-particle optics (34 atoms, 36 k-points, 1 k-point for the optics, 71 empty bands): 22 s on 16 vCPUs (AMD EPYC).", "Together these used 32 vCPU-minutes."]}}